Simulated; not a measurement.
{"formula": "Sc3MgHf", "space_group": "P2_1/m", "property": "Bader charges", "method": {"name": "r²SCAN, with Bader's analysis of the density", "program": "our DFT code", "known_error": "In our tests on over 100 crystals, our DFT code's and VASP's mean charges of an element differed by 0.01 e in the median, and by about 0.3 e at most, in perchlorates, where our DFT code's match a calculation with all the electrons."}, "notes": ["Sites are numbered by element in the order of the structure's list, and are given only where an element's atoms differ by 0.05 e or more.", "A Bader charge is not an oxidation state: in a salt it's usually smaller, and in an alloy it also counts how the atoms share the space.", "Our own script averages the atoms' charges, and gives any maximum of the density on a bond between two like atoms of a non-metal or metalloid to those atoms.", "Electrons between the atoms, as in an electride, count as an atom's unless the density has a maximum there.", "The values leave out spin–orbit coupling.", "The remaining notes are on the crystal's structure and ground state.", "r²SCAN can give a metal moments that are too large, or that the real one lacks, and can choose the wrong order."], "caution": "The crystal's structure or ground state is in some doubt; see the notes after the results.", "values": {"mean_charges_e": {"Sc": 0.58, "Mg": 0.72, "Hf": -2.47}, "charges_of_unlike_sites_e": {"Sc1": 1.0, "Sc2": 0.02, "Sc3": 0.73}, "mean_basin_volumes_Å3": {"Sc": 20.0, "Mg": 13.7, "Hf": 44.8}}, "structure": {"cell": {"a": 5.684, "b": 5.168, "c": 8.53, "beta": 109.03}, "sites": [["Sc", "2e", 0.1486, 0.25, 0.1012], ["Sc", "2e", 0.3358, 0.25, 0.5039], ["Sc", "2e", 0.7404, 0.25, 0.2867], ["Mg", "2e", 0.9243, 0.25, 0.7017], ["Hf", "2e", 0.5195, 0.25, 0.9005]], "relaxed_in": "r²SCAN", "starting_structure": "a calculated one from the Alexandria database"}, "ground_state": {"method": "r²SCAN", "program": "our DFT code", "energy_above_hull_meV_per_atom": 63, "magnetic_order": "antiferromagnetic", "kind_of_order_is_decided_in_this_method": false}, "notes_on_the_results": {"notes": ["The remaining notes are on the crystal's structure and ground state.", "The magnetic order is undecided, since the lowest states are too close to rank with confidence."]}, "run_times": {"this_property": ["Our DFT code, r²SCAN single point with Bader charges (20 atoms, 180 k-points, spin-polarised): 6.0 min on 16 vCPUs (AMD EPYC)."]}}